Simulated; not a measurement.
{"material": "amorphous SiO₂/largely crystalline HfO₂ with an oxide layer of 50% Be and 50% P", "family": "dipole layers between amorphous silica and largely crystalline hafnia", "design": {"dopant": "Be", "codopant": "P", "share": 50}, "added_cations_1e14_per_cm2": {"Be": 3.63, "P": 3.63}, "method": "Learned potentials made this structure. NEP89 quenched the two films, and PET-MAD relaxed them, and then, with every mass set to 25 u, melted the middle of the stack at 5000 K, held it at 3200 K for 4.5 ps, cooled it to 1400 K in 9 ps and then to 100 K, and relaxed it. r²SCAN at 500 eV (PAW, Γ point, dipole correction) then relaxed it for up to 12 steps, towards 0.12 eV/Å. Atoms tagged 0 stayed where the potentials put them, and those tagged 2 moved as one body. The undoped stacks' and crystalline oxides' values were calculated beforehand in the DFT code, with the same PAW files. A threshold shift is the vacuum step of a blank, which is the same stack with a layer of HfO₂, less this stack's. In trials with P alone, no chain of bonds joined the silica to the hafnia in 3 of 16 cells. The shift of such a cell is that of two separate faces with the oxide between them, and not of a bonded gate stack.", "check_against_measurements": "This method missed its check: for six elements, differences between mean shifts were 0.32 V off, where 0.25 was allowed and predicting no change gives 0.44. That supports a large change's direction, and not its size. The other quantities are unchecked. No measured shift was compared for Be. No measured shift was compared for P.", "limits": "There is no silicon channel, gate metal or fixed charge, and the layer was put at the interface by hand. The potentials have no explicit long-range electrostatics. PET-MAD's energies favour large dipoles more than r²SCAN's do, so it probably exaggerates differences between layers. The slab's free faces can set its gap. The melt's height is fixed by an assumed volume for each oxide, which the added thickness mostly repeats.", "note": "This is one small glass. Its step scatters from glass to glass by 0.6 to 1.2 V, depending on the layer, so only the mean of many is a prediction. A state's shares are as the DFT code divides it among the atoms, and another division would give other shares.", "zero_of_the_shifts": "The blank only adds HfO₂ to HfO₂, which should shift nothing, yet its vacuum step lies 0.26 ± 0.05 V from that of the stack with no layer, for an unknown cause. So the zero of these shifts is unsure by about that much, and those from the blank were mostly more negative than the measured ones. This layer's mean shift is negative from the blank and positive from the stack with no layer, so the calculation doesn't show which way it moves a threshold.", "threshold_shift_of_all_cells_V": {"mean": -0.254, "standard_error": 0.106, "cells": 126, "mean_from_the_stack_with_no_layer": 0.026}, "r2SCAN": {"vacuum_step_hafnia_less_silica_eV": -1.024, "slab_gap_eV": 4.163, "highest_filled_state_shares": {"Si": 0.0, "O": 0.95, "Hf": 0.02, "Be": 0.01, "P": 0.03}, "lowest_empty_state_shares": {"Si": 0.0, "O": 0.39, "Hf": 0.61, "Be": 0.0, "P": 0.0}, "threshold_shift_V": -0.242, "largest_force_left_eV_per_angstrom": 0.11, "dopants": {"Be": {"effective_coordination_number": 3.13, "oxygen_bond_angstrom": 1.577, "share_of_its_oxygens_on_Si": 0.31, "share_of_its_oxygens_on_Hf": 0.77}, "P": {"effective_coordination_number": 3.91, "oxygen_bond_angstrom": 1.533, "share_of_its_oxygens_on_Si": 0.25, "share_of_its_oxygens_on_Hf": 0.62}}, "Si_O_Si_bridges": 42, "oxygens_on_one_Si": 12, "O_O_bonds": 0}, "structure_from_the_learned_potentials": {"cell_angstrom": [10.5, 10.5, 29.0], "elements": "Si O Si O O O O O O Si O O Si O O O Si O O O Si O O O Si O O O O O Si O Si Si Si Si Si Si O O O O O Si Si O O O Si O O Si O Si Si O O Si O Si O O O O Si O O O O O Si O O O O Hf O O O O Hf O O Hf O Hf Hf O O O O O Hf O Hf O Hf O Hf Hf Hf O Hf O Hf O Hf O Hf O O Hf O O Hf O Hf O O O O O O Hf Hf Hf Hf O O O O Hf O O O O O O O O O Hf O O O O O O Be Be Be O O O P O P O O O Be O O O P P", "tags": "1101011001111011100000001111101011110001110010010010100110011011100100011222211212221212111121121112121222112221121122111211122112222222111122121111111111111111111111", "positions_angstrom": [[0.756, 5.749, 12.618], [6.165, 0.861, 16.435], [9.562, 9.841, 6.554], [10.244, 1.132, 11.01], [8.583, 8.67, 5.946], [1.128, 6.968, 13.624], [2.045, 1.989, 12.124], [3.155, 3.699, 8.109], [9.185, 4.072, 5.849], [10.219, 7.998, 10.947], [2.076, 0.303, 10.007], [8.013, 10.424, 11.812], [7.287, 7.595, 9.776], [2.905, 9.26, 7.841], [3.55, 8.612, 10.329], [5.731, 3.612, 9.664], [2.34, 9.284, 9.489], [1.441, 1.63, 7.544], [7.373, 2.01, 6.028], [2.531, 6.176, 7.559], [7.741, 3.559, 6.48], [5.068, 5.57, 7.838], [2.299, 7.861, 5.618], [6.284, 1.317, 8.3], [0.554, 3.782, 14.86], [1.323, 2.849, 9.823], [8.773, 8.049, 10.255], [2.114, 5.201, 12.013], [8.631, 2.263, 12.788], [8.574, 0.166, 7.57], [3.716, 9.673, 14.04], [7.752, 3.458, 8.136], [4.676, 8.168, 11.422], [6.83, 2.584, 9.17], [3.676, 5.284, 11.578], [8.874, 1.734, 14.296], [7.122, 0.737, 7.043], [2.515, 6.272, 5.941], [0.587, 4.054, 7.564], [0.016, 4.684, 13.587], [8.961, 0.088, 14.198], [3.651, 5.48, 9.955], [2.121, 0.061, 5.64], [1.067, 1.28, 5.976], [8.695, 9.518, 12.965], [4.037, 5.784, 5.464], [10.129, 0.573, 5.641], [0.958, 8.461, 9.968], [3.575, 5.255, 8.393], [0.416, 9.106, 7.065], [4.299, 3.982, 12.253], [7.108, 8.424, 6.644], [10.059, 8.902, 12.326], [5.492, 5.781, 6.278], [1.964, 9.177, 6.515], [6.116, 8.329, 10.677], [4.528, 9.05, 12.78], [1.657, 3.068, 8.281], [7.347, 8.009, 8.204], [1.313, 1.533, 10.787], [7.018, 6.033, 9.873], [6.373, 9.893, 6.485], [4.409, 6.666, 11.992], [10.404, 6.451, 11.454], [8.698, 1.365, 11.43], [0.985, 2.749, 5.266], [1.237, 5.369, 5.393], [3.617, 0.715, 13.823], [6.233, 7.219, 6.012], [6.572, 4.59, 5.952], [0.334, 4.105, 5.964], [7.72, 8.205, 13.392], [6.041, 3.357, 16.914], [2.435, 8.253, 21.913], [0.672, 3.32, 23.728], [4.184, 7.14, 22.2], [5.929, 5.733, 21.714], [0.121, 9.692, 19.579], [9.737, 3.14, 18.399], [7.688, 0.513, 23.665], [5.456, 4.739, 18.295], [4.18, 3.324, 23.726], [0.678, 0.511, 23.671], [4.178, 1.889, 22.202], [9.062, 8.253, 17.508], [0.684, 7.137, 22.206], [8.892, 4.214, 19.786], [7.676, 3.323, 23.724], [5.957, 6.753, 17.969], [8.05, 2.141, 20.115], [0.973, 7.326, 20.018], [2.822, 8.031, 18.191], [9.426, 4.472, 23.301], [0.716, 1.996, 20.161], [2.666, 6.011, 19.217], [2.422, 0.476, 21.716], [9.411, 8.001, 19.468], [3.709, 1.018, 16.837], [9.548, 1.077, 19.353], [2.426, 4.472, 23.302], [2.224, 9.191, 19.707], [5.928, 3.004, 21.906], [9.768, 6.508, 16.661], [4.176, 5.764, 23.668], [0.674, 1.886, 22.199], [4.19, 8.572, 23.728], [7.62, 9.882, 17.343], [9.543, 5.972, 18.587], [5.929, 4.474, 23.296], [7.683, 8.572, 23.726], [5.934, 8.256, 21.905], [5.883, 8.161, 19.515], [8.957, 0.725, 17.516], [9.427, 5.732, 21.721], [4.474, 7.532, 16.678], [7.094, 4.558, 19.33], [9.437, 9.725, 23.297], [9.437, 8.254, 21.913], [3.92, 4.233, 19.496], [4.24, 1.691, 20.138], [7.382, 8.953, 15.614], [0.688, 8.569, 23.734], [5.489, 9.217, 17.677], [3.4, 2.626, 13.447], [2.532, 2.662, 19.508], [7.679, 1.888, 22.195], [5.937, 9.722, 23.296], [3.748, 5.744, 17.486], [7.646, 9.559, 19.328], [5.931, 0.48, 21.714], [7.675, 5.765, 23.673], [7.684, 7.139, 22.201], [4.18, 0.513, 23.67], [2.425, 3.0, 21.916], [9.432, 0.479, 21.71], [2.42, 5.728, 21.718], [1.416, 4.432, 18.968], [2.116, 3.488, 14.672], [4.346, 9.522, 20.069], [8.346, 6.632, 15.261], [0.678, 5.761, 23.678], [2.435, 9.722, 23.302], [7.652, 7.229, 20.156], [9.426, 3.007, 21.908], [0.76, 7.659, 15.923], [0.258, 4.606, 16.296], [2.289, 0.494, 18.724], [5.206, 2.575, 14.71], [4.97, 0.362, 20.362], [4.811, 10.424, 16.617], [0.577, 3.704, 17.753], [5.903, 7.074, 15.013], [2.172, 9.042, 14.205], [3.061, 6.961, 15.244], [7.277, 7.675, 14.823], [1.283, 0.211, 16.36], [2.224, 0.954, 17.19], [4.379, 9.333, 15.496], [4.266, 6.953, 20.121], [10.194, 2.412, 14.904], [6.131, 5.014, 9.334], [1.833, 2.484, 17.519], [7.655, 2.341, 15.232], [7.822, 2.054, 10.309], [6.197, 2.302, 15.797], [1.805, 7.664, 14.8]]}, "structure_after_r2SCAN": {"cell_angstrom": [10.5, 10.5, 29.0], "elements": "Si O Si O O O O O O Si O O Si O O O Si O O O Si O O O Si O O O O O Si O Si Si Si Si Si Si O O O O O Si Si O O O Si O O Si O Si Si O O Si O Si O O O O Si O O O O O Si O O O O Hf O O O O Hf O O Hf O Hf Hf O O O O O Hf O Hf O Hf O Hf Hf Hf O Hf O Hf O Hf O Hf O O Hf O O Hf O Hf O O O O O O Hf Hf Hf Hf O O O O Hf O O O O O O O O O Hf O O O O O O Be Be Be O O O P O P O O O Be O O O P P", "tags": "1101011001111011100000001111101011110001110010010010100110011011100100011222211212221212111121121112121222112221121122111211122112222222111122121111111111111111111111", "positions_angstrom": [[1.064, 5.94, 12.603], [6.65, 1.109, 16.272], [9.562, 9.841, 6.554], [10.412, 1.134, 10.961], [8.583, 8.67, 5.946], [1.743, 7.224, 13.356], [2.234, 2.059, 12.128], [3.155, 3.699, 8.109], [9.185, 4.072, 5.849], [10.37, 8.073, 10.913], [2.256, 0.362, 10.018], [8.177, 10.543, 11.823], [7.425, 7.569, 9.759], [2.905, 9.26, 7.841], [3.708, 8.675, 10.303], [5.775, 3.599, 9.684], [2.47, 9.339, 9.49], [1.441, 1.63, 7.544], [7.373, 2.01, 6.028], [2.531, 6.176, 7.559], [7.741, 3.559, 6.48], [5.068, 5.57, 7.838], [2.299, 7.861, 5.618], [6.284, 1.317, 8.3], [0.914, 3.992, 14.847], [1.394, 2.886, 9.835], [8.926, 8.029, 10.205], [2.293, 5.15, 11.983], [8.924, 2.432, 12.66], [8.574, 0.166, 7.57], [4.134, 9.864, 13.955], [7.752, 3.458, 8.136], [4.848, 8.217, 11.375], [6.863, 2.569, 9.174], [3.841, 5.339, 11.539], [9.214, 1.964, 14.178], [7.122, 0.737, 7.043], [2.515, 6.272, 5.941], [0.587, 4.054, 7.564], [0.326, 5.042, 13.722], [9.259, 0.3, 14.139], [3.738, 5.536, 9.93], [2.121, 0.061, 5.64], [1.067, 1.28, 5.976], [8.949, 9.681, 12.945], [4.037, 5.784, 5.464], [10.129, 0.573, 5.641], [1.09, 8.53, 9.927], [3.575, 5.255, 8.393], [0.416, 9.106, 7.065], [4.561, 4.058, 12.149], [7.108, 8.424, 6.644], [10.266, 9.032, 12.251], [5.492, 5.781, 6.278], [1.964, 9.177, 6.515], [6.292, 8.329, 10.657], [4.833, 9.108, 12.717], [1.657, 3.068, 8.281], [7.347, 8.009, 8.204], [1.48, 1.576, 10.805], [7.132, 6.007, 9.837], [6.373, 9.893, 6.485], [4.533, 6.731, 11.955], [10.624, 6.557, 11.467], [8.879, 1.45, 11.364], [0.985, 2.749, 5.266], [1.237, 5.369, 5.393], [4.125, 0.888, 13.626], [6.233, 7.219, 6.012], [6.572, 4.59, 5.952], [0.334, 4.105, 5.964], [8.04, 8.332, 13.365], [6.452, 3.597, 16.809], [3.021, 8.566, 21.793], [1.258, 3.632, 23.608], [4.77, 7.452, 22.08], [6.515, 6.046, 21.594], [0.687, 9.995, 19.429], [10.312, 3.392, 18.322], [8.274, 0.826, 23.545], [5.984, 5.018, 18.186], [4.766, 3.636, 23.606], [1.264, 0.823, 23.551], [4.764, 2.201, 22.081], [9.599, 8.51, 17.384], [1.27, 7.449, 22.086], [9.458, 4.495, 19.678], [8.262, 3.635, 23.604], [6.464, 7.04, 17.875], [8.62, 2.446, 20.006], [1.545, 7.633, 19.914], [3.355, 8.341, 18.078], [10.012, 4.785, 23.181], [1.29, 2.271, 20.05], [3.208, 6.293, 19.142], [3.008, 0.789, 21.596], [9.997, 8.292, 19.34], [4.213, 1.271, 16.668], [10.1, 1.371, 19.205], [3.012, 4.784, 23.181], [2.811, 9.499, 19.604], [6.514, 3.317, 21.786], [10.195, 6.718, 16.562], [4.762, 6.076, 23.547], [1.26, 2.199, 22.079], [4.776, 8.884, 23.608], [8.158, 10.162, 17.207], [10.118, 6.252, 18.508], [6.515, 4.786, 23.175], [8.269, 8.885, 23.606], [6.52, 8.569, 21.784], [6.442, 8.462, 19.392], [9.474, 1.021, 17.374], [10.013, 6.045, 21.6], [4.934, 7.81, 16.606], [7.69, 4.852, 19.12], [10.023, 10.037, 23.177], [10.023, 8.567, 21.792], [4.482, 4.539, 19.424], [4.833, 1.996, 20.017], [7.77, 9.07, 15.59], [1.274, 8.882, 23.613], [5.991, 9.511, 17.579], [3.677, 2.757, 13.362], [3.101, 2.946, 19.415], [8.265, 2.201, 22.075], [6.523, 10.034, 23.176], [4.256, 6.013, 17.401], [8.191, 9.886, 19.181], [6.517, 0.792, 21.594], [8.261, 6.078, 23.553], [8.27, 7.452, 22.08], [4.766, 0.826, 23.549], [3.011, 3.313, 21.796], [10.018, 0.792, 21.59], [3.006, 6.041, 21.598], [1.967, 4.715, 18.906], [2.462, 3.667, 14.616], [4.924, 9.838, 19.978], [8.708, 6.759, 15.236], [1.264, 6.074, 23.558], [3.021, 10.034, 23.181], [8.231, 7.562, 20.032], [10.012, 3.319, 21.788], [1.123, 7.806, 15.675], [0.701, 4.804, 16.285], [2.884, 0.798, 18.622], [5.552, 2.822, 14.618], [5.571, 0.673, 20.242], [5.325, 10.669, 16.496], [1.143, 3.979, 17.693], [6.268, 7.202, 14.954], [2.565, 9.32, 14.177], [3.494, 7.224, 15.175], [7.64, 7.801, 14.796], [1.755, 0.53, 16.313], [2.753, 1.253, 17.092], [4.851, 9.576, 15.39], [4.808, 7.28, 20.006], [10.551, 2.629, 14.765], [6.195, 4.998, 9.357], [2.401, 2.789, 17.426], [8.033, 2.671, 15.082], [7.937, 2.064, 10.251], [6.586, 2.566, 15.666], [2.253, 7.883, 14.645]]}, "run_times": ["melt and quench of 2 cells with the learned potential PET-MAD, 64 runs (166 atoms): 2,256 to 5,092 s each on 4 vCPUs (AMD EPYC, Intel Xeon).", "r²SCAN relaxation, 126 runs (166 atoms): 120 to 810 s each on 16 vCPUs (AMD EPYC, Intel Xeon).", "HSE06 single point, 4 runs (166 atoms): 592 to 668 s each on 16 vCPUs (AMD EPYC, Intel Xeon)."]}